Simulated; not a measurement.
{"reaction": "SnMe3 → SnMe2 + Me", "what": "Loss of Me from trimethyltin as a radical, in the gas", "ligands": {"Me": "methyl"}, "about": "Each species is calculated as one uncharged molecule in vacuum, in its lowest form found, whatever its form in a real solid, liquid or vapour. Molecules are chosen to fill series, and some have never been made.", "series": ["Loss of Me from MMe3 as a radical, in the gas", "Loss of X from SnX3 as a radical, in the gas", "Loss of Me from SnMeₙ as a radical, in the gas"], "method": {"program": "The DFT code, in Gaussian basis sets, with all electrons and scalar relativity (X2C).", "structures": "Shapes, conformers and spins were searched with the learned potential OrbMol-v2. The lowest few of each spin were then relaxed in PBE0-D3(BJ), which also gave the harmonic vibrations. That used x2c-TZVPPall on C and H, and the energies' basis on other atoms.", "energies": "Single points on those structures, each with a search for lower electronic states, in x2c-TZVPPall (quadruple zeta from K on) with added diffuse functions, and with no counterpoise correction. Open shells are unrestricted, and so is a singlet where that lowers it. Each species has the spin that is lowest in ωB97M-V, which is the main method. ωB97M(2) is a double hybrid.", "CCSD(T)": "On restricted Hartree–Fock orbitals, in x2c-TZVPPall, plus MP2's change on going to x2c-QZVPPall with added diffuse functions. Hf to Hg instead have cc-pwCVTZ-PP and cc-pwCVQZ-PP, with core potentials. The valence is correlated, with any shells just under it, and the rest is frozen. It isn't extrapolated to a complete basis.", "thermal_terms": "An ideal gas at 1 bar, of rigid rotors with PBE0-D3(BJ)'s unscaled harmonic vibrations. The entropy of modes under about 100 cm⁻¹ is damped by Grimme's formula. Only one conformer counts, so entropies and free energies of floppy molecules are rough. All the methods share these terms, and the spin–orbit shift.", "charges_and_bond_orders": "Intrinsic charges and spin populations come from the DFT code's own form of intrinsic atomic orbitals, and bond orders are Wiberg–Mayer indices in similar orbitals.", "spin_orbit_coupling": "Its shift is that of self-consistent two-component PBE0, in a triple-zeta basis with spin–orbit core potentials on heavy atoms. A light degenerate radical has its first-order lowering instead, and a free F, Cl or Br atom has its hydride's shift plus that lowering (an atom's from the DFT code's built-in PBE atom)."}, "check_against_measurements": "On 36 measured main-group bond enthalpies (nearly all to H, halogens or alkyls, and none of them to Ga or In), ωB97M-V is off by a mean of 10 kJ/mol (3.1%), and passes the marks that were set beforehand. Its changes between like molecules are 18% off, and 40 of the 40 clear ones have the right sign. The other methods' mean errors are PBE0-D3(BJ) 4.7% on 39, r²SCAN-D4 5.4% on 39, ωB97M(2) 3.3%, CCSD(T) 3.3% on 38. Cases that the two ωB97M functionals were probably fitted to don't count for those.", "check_of_the_search": "Of 139 random reactions that were searched again, with 2.5 times the effort and other random starts, 0 of 263 species and 2 of 32 saddles came out over 4 kJ/mol lower. The largest fall in a barrier was 41 kJ/mol (13%). The reaction enthalpies moved by a mean of 0.1 kJ/mol (0.04%). That leaves out 1 whose repeat hadn't ended.", "products_less_reactants": {"enthalpy_at_298_K_kJ_per_mol": {"ωB97M-V": 168.3, "PBE0-D3(BJ)": 170.1, "r²SCAN-D4": 162.2, "ωB97M(2)": 169.5, "CCSD(T)": 159.8}, "agreement": "The 5 values agree on its sign. They span 10 kJ/mol, or 6% of ωB97M-V's.", "its_parts_kJ_per_mol": {"ωB97M-V electronic energy": 184.5, "spin–orbit shift": -0.8, "PBE0-D3(BJ) zero-point energy": -19.7, "heating to 298 K": 4.3}, "PBE0-D3(BJ)_entropy_at_298_K_J_per_mol_K": 146, "ωB97M-V_Gibbs_energy_at_1_bar_kJ_per_mol": {"298 K": 125, "500 K": 94, "700 K": 63}, "D3(BJ)_dispersion's_part_of_PBE0's_value_kJ_per_mol": 5.6}, "the_broken_bond_in_PBE0-D3(BJ)": {"ligand": "Me", "distances_Å": {"Sn–C": 2.165}, "bond_order": 0.91, "relaxed_force_constant_N_per_m": 193, "ligand's_intrinsic_charge_e": -0.28, "ligand's_Bader_charge_e": -0.38, "electronic_energy_to_part_the_unrelaxed_fragments_kJ_per_mol": 231, "their_relaxation_afterwards_kJ_per_mol": {"the rest": -14, "the ligand": -31}}, "ceilings_on_the_rate": {"method": "A rough ceiling, as no path was searched: the equilibrium constant, times the rate at which the two products would rejoin if every collision of hard spheres 5 Å across did so, and at most kT/h. A barrier to rejoining, a change of spin or the need to line up makes the real rate lower, perhaps by powers of ten. It's the forward rate alone, in the high-pressure limit, so a small molecule at a reactor's pressure can be far slower, and a surface far faster. The rates aren't checked against measurements, and an error of 10 kJ/mol changes one 8-fold at 300 °C. The methods share their entropies, whose error can be tenfold too, and isn't in the spread.", "200 °C": {"log10_of_the_rate_per_s": {"ωB97M-V": -0.8, "PBE0-D3(BJ)": -1.0, "r²SCAN-D4": -0.1, "ωB97M(2)": -1.0, "CCSD(T)": 0.1}, "spread_across_methods_in_powers_of_ten": 1.1, "in_ωB97M-V": {"set_by": "the products' parting", "ΔH_kJ_per_mol": 168, "log10_of_the_prefactor_of_exp(−ΔH/RT)_per_s": 17.8}}, "300 °C": {"log10_of_the_rate_per_s": {"ωB97M-V": 2.4, "PBE0-D3(BJ)": 2.3, "r²SCAN-D4": 3.0, "ωB97M(2)": 2.3, "CCSD(T)": 3.2}, "spread_across_methods_in_powers_of_ten": 0.9, "in_ωB97M-V": {"set_by": "the products' parting", "ΔH_kJ_per_mol": 168, "log10_of_the_prefactor_of_exp(−ΔH/RT)_per_s": 17.7}}, "400 °C": {"log10_of_the_rate_per_s": {"ωB97M-V": 4.7, "PBE0-D3(BJ)": 4.6, "r²SCAN-D4": 5.2, "ωB97M(2)": 4.6, "CCSD(T)": 5.4}, "spread_across_methods_in_powers_of_ten": 0.8, "in_ωB97M-V": {"set_by": "the products' parting", "ΔH_kJ_per_mol": 167, "log10_of_the_prefactor_of_exp(−ΔH/RT)_per_s": 17.7}}}, "species": [{"species": "SnMe3", "name": "trimethyltin", "formula": "C3H9Sn", "spin": "doublet", "⟨S²⟩_in_ωB97M-V": 0.752, "starts_relaxed": {"by the learned potential": 16, "by DFT, until clearly higher": 1}, "in_PBE0-D3(BJ)": {"bonds_to_the_centre": [{"ligand": "Me", "count": 3, "distances_Å": {"Sn–C": 2.164}, "bond_order": 0.91, "relaxed_force_constant_N_per_m": 194, "ligand's_intrinsic_charge_e": -0.28}], "angles_degrees": {"C–Sn–C": [108]}, "centre's_charge_e": {"intrinsic": 0.84, "Bader": 1.14}, "centre's_intrinsic_spin_population": 0.81, "dipole_moment_D": 0.38, "highest_filled_level_eV": -5.3, "orbital_gap_eV": 2.93, "zero_point_energy_kJ_per_mol": 280.2, "entropy_at_298_K_J_per_mol_K": 373, "strongest_harmonic_infrared_bands_[cm⁻¹,km/mol]": [[513, 70], [776, 134], [3052, 39], [3145, 23], [3166, 16]], "atoms_Å": "Sn 0.000 0.000 0.000; C 1.465 -0.328 1.559; H 2.473 -0.183 1.174; H 1.284 0.391 2.361; H 1.377 -1.337 1.961; C -1.965 -0.223 0.880; H -2.063 0.494 1.698; H -2.096 -1.230 1.273; H -2.740 -0.026 0.140; C 0.196 2.050 -0.667; H -0.552 2.279 -1.426; H 0.046 2.709 0.191; H 1.188 2.225 -1.080"}}, {"species": "SnMe2", "name": "dimethyltin", "formula": "C2H6Sn", "spin": "singlet", "spins_tried": ["singlet", "triplet"], "starts_relaxed": {"by the learned potential": 22, "by DFT, until clearly higher": 2}, "in_PBE0-D3(BJ)": {"bonds_to_the_centre": [{"ligand": "Me", "count": 2, "distances_Å": {"Sn–C": 2.19}, "bond_order": 0.93, "relaxed_force_constant_N_per_m": 180, "ligand's_intrinsic_charge_e": -0.32}], "angles_degrees": {"C–Sn–C": [93]}, "centre's_charge_e": {"intrinsic": 0.64, "Bader": 0.89}, "dipole_moment_D": 0.28, "highest_filled_level_eV": -5.94, "orbital_gap_eV": 3.62, "zero_point_energy_kJ_per_mol": 182.3, "entropy_at_298_K_J_per_mol_K": 324, "strongest_harmonic_infrared_bands_[cm⁻¹,km/mol]": [[479, 51], [490, 37], [3030, 27], [3111, 33], [3150, 24]], "atoms_Å": "Sn 0.000 0.000 0.000; C 2.127 0.519 0.016; H 2.341 1.459 -0.491; H 2.690 -0.284 -0.472; H 2.482 0.579 1.049; C 0.331 -1.823 1.167; H 1.068 -2.450 0.658; H -0.580 -2.399 1.327; H 0.755 -1.550 2.138"}}, {"species": "Me", "name": "methyl radical", "formula": "CH3", "smiles": "[CH3]", "spin": "doublet", "⟨S²⟩_in_ωB97M-V": 0.753}], "run_times": ["search over shapes, conformers and spins, with the learned potential OrbMol-v2, 3 runs (4 to 13 atoms): 14 to 59 s each on 4 vCPUs (AMD EPYC).", "PBE0-D3(BJ) relaxations and vibrations, in the DFT code, 3 runs (4 to 13 atoms): 14 to 248 s each on 4 vCPUs (AMD EPYC, Intel Xeon).", "single points in four functionals, with PBE0's charges and bond orders, in the DFT code, 3 runs (4 to 13 atoms): 15 to 102 s each on 4 vCPUs (AMD EPYC).", "PBE0 single points without and with spin–orbit coupling, in the DFT code, 3 runs (4 to 13 atoms): 3 to 35 s each on 4 vCPUs (AMD EPYC).", "CCSD(T) in a triple-zeta basis, and MP2 in a quadruple-zeta one, in the DFT code (13 atoms): 183 s on 16 vCPUs (AMD EPYC).", "CCSD(T) in a triple-zeta basis, and MP2 in a quadruple-zeta one, in the DFT code (9 atoms): 25 s on 8 vCPUs (AMD EPYC).", "CCSD(T) in a triple-zeta basis, and MP2 in a quadruple-zeta one, in the DFT code (4 atoms): 4 s on 4 vCPUs (AMD EPYC).", "PBE0-D3(BJ) single points of the two unrelaxed fragments, in the DFT code (9 atoms): 13 s on 4 vCPUs (AMD EPYC)."]}